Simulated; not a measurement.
{"formula": "Sr9Sn3O2", "space_group": "P-3m1", "property": "surface energy and band edges", "of": {"face": "(1 0 -1 0)", "termination": "half a plane of Sr, with SrSnO at 1.05 Å, 2 Sr at 2.11 Å and SrSn at 3.20 Å beneath it as cut"}, "method": {"name": "r²SCAN on a slab, with HSE06 for the band edges that are marked so", "program": "dft", "known_error": "In our tests on ten faces, ionisation energies were on average 0.4 eV off in HSE06 and 0.8 in r²SCAN, and up to 1.1 and 1.7 too low (MgO), and seven faces' affinities 0.3 and 0.4 eV off on average, and up to 0.9 and 1.2; the surface energy is untested."}, "notes": ["The band edges given are the crystal's own.", "The surface stress is rough: in our test on one face of a metal, it went from 0.8 to 1.9 N/m with the mesh and the thickness.", "The cut leaves half of one plane on each side, and a face that ends in a whole plane can have very different values.", "The cut breaks 15.0 Sr–Sn (3.68 to 3.72 Å) and 6.0 Sr–O (2.55 to 2.59 Å) bonds per nm², for the two new faces together.", "The slab is bare and stoichiometric. A learned potential (PET-OMat) chose its cut and starting positions, from which r²SCAN relaxed it, with its middle held. A reconstruction may have been missed.", "The values leave out spin–orbit coupling."], "caution": "Some of these results are doubtful; see the notes after them.", "structure": {"cell": {"a": 7.385, "c": 9.053}, "sites": [["Sr", "3e", 0.5, 0, 0], ["Sr", "6i", 0.1709, 0.8291, 0.327], ["Sn", "1a", 0, 0, 0], ["Sn", "2d", "1/3", "2/3", 0.6682], ["O", "2d", "1/3", "2/3", 0.1629]], "relaxed_in": "r²SCAN", "starting_structure": "a calculated one from the Alexandria database", "slab": {"atoms": 42, "thickness_A": 19.2, "surface_cell": {"a": 7.39, "b": 9.05, "gamma": 90.0}}}, "values": {"surface_energy_J_per_m2": 0.63, "ionisation_energy_eV": 2.32, "electron_affinity_eV": 2.16, "ionisation_energy_hse06_eV": 2.34, "electron_affinity_hse06_eV": 2.0, "work_function_eV": 2.41, "gap_at_face_eV": 0.0, "tensile_surface_stress_averaged_over_directions_N_per_m": 0.6, "outer_atoms_move_out_from_slab_middle_A": {"Sr": 0.37}}, "ground_state": {"method": "r²SCAN", "program": "dft", "energy_above_hull_meV_per_atom": 49, "magnetic_order": "none"}, "notes_on_the_results": {"notes": ["Relaxing moves Sr atoms by up to 1.9 Å, so the values are of a face that has rearranged, and may no longer end as it was cut.", "The face has states of its own at the Fermi level. Moments or a larger reconstruction could open a gap and lower the energy.", "HSE06 was run on a mesh that is coarse for a slab with no gap, so its band edges are less sure.", "The remaining notes are on the crystal's structure and ground state.", "In r²SCAN, a gap as narrow as this crystal's is often half the real one, or less."]}, "run_times": {"this_property": ["The learned potential PET-OMat, first guess at the structure, which DFT may not use (14 atoms): 7 s on 4 vCPUs (Intel Xeon).", "The learned potential PET-OMat, screening and relaxations of candidate slabs, 4 runs (at most 128 atoms): from 36 s (1 face) to 5.9 min (12 faces) on 16 vCPUs, summing to 8.9 min.", "r²SCAN relaxation in a fixed cell, 6 runs (cell with vacuum): from 16 s (28 atoms, 25 k-points, 4 steps) to 2.6 min (42 atoms, 20 k-points, 5 steps) on 16 vCPUs (Intel Xeon), summing to 7.5 min.", "r²SCAN single point, 8 runs: from 9 s (14 atoms, 8×8×8 k-mesh) to 3.3 min (42 atoms, 48 k-points, cell with vacuum) on 16 vCPUs, summing to 8.6 min.", "r²SCAN single point (28 atoms, 9 k-points, cell with vacuum): 66 s on 4 vCPUs (Intel Xeon).", "r²SCAN single point (14 atoms, 80 k-points): 33 s on 4 vCPUs (Intel Xeon 6975P-C).", "r²SCAN single point, 2 runs: 40 s (14 atoms, 528 k-points) and 59 s (28 atoms, 48 k-points, cell with vacuum) on 16 vCPUs (AMD EPYC).", "r²SCAN single point with band energies (70 atoms, 8 k-points, bands at 14 k-points, cell with vacuum): 6.8 min on 16 vCPUs (Intel Xeon).", "r²SCAN single point with band energies, 2 runs (14 atoms, bands at 1 k-point): 11 s (36 k-points) and 16 s (4×4×4 k-mesh) on 4 vCPUs (Intel Xeon).", "HSE06 single point with band energies, 4 runs (14 atoms, 36 k-points): from 24 s to 59 s (both of those: bands at 3 k-points) on 16 vCPUs, summing to 2.5 min.", "HSE06 single point, 3 runs (cell with vacuum): from 75 s (28 atoms, 9 k-points) to 7.2 min (42 atoms, 6 k-points) on 16 vCPUs (Intel Xeon), summing to 11 min.", "r²SCAN relaxation in a fixed cell (28 atoms, 9 k-points, cell with vacuum, 7 steps): 5 s on one H100 GPU.", "r²SCAN relaxation in a fixed cell (28 atoms, 20 k-points, cell with vacuum, 4 steps): 62 s on 16 vCPUs (AMD EPYC).", "Together these used 13 vCPU-hours and 5 s of an H100.", "These runs were for 3 cuts of its faces together."]}}